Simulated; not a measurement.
{"formula": "Zr12In3Bi", "space_group": "Pmmm", "property": "magnetic ground state among collinear orders", "method": {"name": "r²SCAN", "program": "dft", "known_error": "On metals with no moment on V to Ni or in an f shell in our tests, it told rightly whether a magnet has a net moment or is an antiferromagnet in 4 of 7, gave moments to 7 of 18 that have no magnetic order, and made weak magnets' moments several times too large. Its competing phases and elements may have used any of our builds. Put on one zero, their energies agreed within 0.13 meV per atom in nine of ten, but about one magnetic run in fifty ended in another state."}, "notes": ["The moments are spins alone, and a site's is that within a sphere whose radius is about 0.4 of its atom's shortest bond.", "A label such as Zr1 counts that element's sites, in the structure's order.", "The values with spin–orbit coupling rest on a further run, with no atom moved and the spins started along c. All the others leave it out.", "The polarisation is averaged over about 0.1 eV."], "caution": "Some of these results are doubtful; see the notes after them.", "structure": {"cell": {"a": 5.653, "b": 5.656, "c": 11.337}, "sites": [["Zr", "2m", 0, 0.2502, 0], ["Zr", "2n", 0, 0.2451, 0.5], ["Zr", "2s", 0.5, 0, 0.1231], ["Zr", "2s", 0.5, 0, 0.3712], ["Zr", "4x", 0.2482, 0.5, 0.2483], ["In", "1f", 0.5, 0.5, 0], ["In", "2q", 0, 0, 0.2506], ["Bi", "1h", 0.5, 0.5, 0.5]], "relaxed_in": "r²SCAN", "starting_structure": "a calculated one from the Alexandria database"}, "values": {"magnetic_order": "ferromagnetic", "kind_of_order_is_decided_in_this_method": true, "net_moment_μB_per_formula_unit": 2.44, "magnetisation_T": 0.078, "site_moments_μB": {"Zr1": 0.06, "Zr2": 0.13, "Zr3": 0.07, "Zr4": 0.13, "Zr5": 0.1}, "spin_polarisation_at_fermi_level_percent": 25, "with_spin_orbit": {"net_spin_moment_μB_per_formula_unit": 2.3}, "without_it_on_the_same_k_points": {"net_spin_moment_μB_per_formula_unit": 2.3}, "list_of_orders": [{"order": "parallel spins", "energy_meV_per_magnetic_atom": 0}, {"order": "no moments", "energy_meV_per_magnetic_atom": 6.5}]}, "ground_state": {"method": "r²SCAN", "program": "dft", "energy_above_hull_meV_per_atom": 25}, "notes_on_the_results": {"notes": ["By their coarse meshes of k-points, the list's energies can be several meV off.", "DFT often gives a metal weak moments that the real one lacks, so this one's may not be real.", "This is the lowest state found from ten collinear starts. The list's distances and energies, per magnetic atom, are from rougher runs with fewer k-points, on the structure relaxed from parallel spins. With the full k-points, and relaxed only where that promised a gain, the best other state lies 6.2 meV per magnetic atom higher. The atoms that count as magnetic here are 2/3 of the Zr."]}}